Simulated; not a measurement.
{"series": "on α-cristobalite SiO₂(101) with 4.9 single silanols per nm²: a precursor of Si binds at O–H and loses OMe as MeOH, helped by one NH₃ from the gas, which passes the proton on", "what_changes": "the rest of the precursor", "about": "These values are gathered from the members' own records, and the series may have further members that aren't given here. A pair of members is compared in the methods that have both. The methods disagree on it if two put it in opposite orders, each by more than any stated margin, and it's otherwise too close to tell if one is within that margin. Signs are counted likewise. A percentage is null where the mean size is within the margin. Agreement between methods doesn't show that they're right.", "quantities": [{"quantity": "the adsorption energy, in eV", "methods_and_checks": [{"for": ["Si(OMe)₄"], "about": "Plane-wave PAW DFT on slabs in VASP 6.6.1, with no zero-point terms. A learned potential proposed the structures, r²SCAN+rVV10 converged them, and any other method is a single point on those. This sort of step missed our check against measurements. Against 4 measured apparent activation energies, of silanes with silica's OH and of water with Al–CH₃, with zero-point terms added, r²SCAN+rVV10 was off by 0.27 eV on average (31% of their mean size), and too low in 2. On the same structures the error was 0.26 eV (30%) in HSE06-D3(BJ), 0.28 eV (33%) in rev-vdW-DF2, 0.48 eV (56%) in RPBE. Of 5 differences over 0.3 eV between those cases, r²SCAN+rVV10 had the right sign in 3, and was off by 0.45 eV (55%) on average. One reference was measured in supercritical CO₂, and one is our slope through two measured rates. No barrier of a metal precursor, or on a nitride, was checked. As a rough test of energies, one molecule's ligand exchanges in r²SCAN+rVV10 released this share of a whole cycle's measured heat, which includes the film's condensation: 72% for Al₂O₃. These checks, and any counts of repeated searches, are from calculations in our DFT code, another code. On our DFT code's structures for 81 cases, VASP's barriers and energies differed from that code's by a mean 0.016 eV in r²SCAN+rVV10 (1.4% of their mean size), by 0.009 eV or less in HSE06-D3(BJ) and RPBE (under 1%), and by 0.031 eV in rev-vdW-DF2 (3%). In the 38 quickest of 64 cases that were repeated whole, r²SCAN+rVV10's values differed by a median 0.013 eV (1%). But three of those searches ended with another path or site, and had values up to fourfold, or 1.5 eV, apart. RPBE has no dispersion term, so can put a state that dispersion binds, as it does a large adsorbed molecule, far too high. The methods' agreement is therefore also counted without it. A value “on a cluster” is a hybrid's on the slab, corrected to the named method on a cluster that is cut from it, and so isn't independent of that hybrid's."}, {"for": ["SiMe(OMe)₃"], "about": "Plane-wave PAW DFT on slabs in VASP 6.6.1, with no zero-point terms. A learned potential proposed the structures, r²SCAN+rVV10 converged them, and any other method is a single point on those. This sort of step missed our check against measurements. Against 4 measured apparent activation energies, of silanes with silica's OH and of water with Al–CH₃, with zero-point terms added, r²SCAN+rVV10 was off by 0.27 eV on average (31% of their mean size), and too low in 2. On the same structures the error was 0.26 eV (30%) in HSE06-D3(BJ), 0.28 eV (33%) in rev-vdW-DF2, 0.48 eV (56%) in RPBE. Of 5 differences over 0.3 eV between those cases, r²SCAN+rVV10 had the right sign in 3, and was off by 0.45 eV (55%) on average. One reference was measured in supercritical CO₂, and one is our slope through two measured rates. No barrier of a metal precursor, or on a nitride, was checked. As a rough test of energies, one molecule's ligand exchanges in r²SCAN+rVV10 released this share of a whole cycle's measured heat, which includes the film's condensation: 72% for Al₂O₃. These checks, and any counts of repeated searches, are from calculations in our DFT code, another code. On our DFT code's structures for 81 cases, VASP's barriers and energies differed from that code's by a mean 0.016 eV in r²SCAN+rVV10 (1.4% of their mean size), by 0.009 eV or less in HSE06-D3(BJ) and RPBE (under 1%), and by 0.031 eV in rev-vdW-DF2 (3%). In the 38 quickest of 64 cases that were repeated whole, r²SCAN+rVV10's values differed by a median 0.013 eV (1%). But three of those searches ended with another path or site, and had values up to fourfold, or 1.5 eV, apart. RPBE has no dispersion term, so can put a state that dispersion binds, as it does a large adsorbed molecule, far too high. The methods' agreement is therefore also counted without it."}], "members": [{"member": "Si(OMe)₄", "note": "Its own record lists a doubt.", "r²SCAN+rVV10": -1.78, "HSE06-D3(BJ)": -1.78, "rev-vdW-DF2": -1.66, "RPBE": -0.26, "ωB97M-V on a cluster": -1.72}, {"member": "SiMe(OMe)₃", "r²SCAN+rVV10": -1.74, "HSE06-D3(BJ)": -1.75, "rev-vdW-DF2": -1.63, "RPBE": -0.22}], "agreement": {"margin": 0.03, "all methods but RPBE and ωB97M-V on a cluster": {"on_each_member's_sign": {"agree": 2, "disagree": 0}, "on_each_pair's_order": {"agree": 0, "disagree": 0, "too_close_to_tell": 1}}, "all methods": {"on_each_member's_sign": {"agree": 2, "disagree": 0}, "on_each_pair's_order": {"agree": 0, "disagree": 0, "too_close_to_tell": 1}}, "HSE06-D3(BJ) against r²SCAN+rVV10": {"on_each_member's_sign": {"agree": 2, "disagree": 0}, "on_each_pair's_order": {"agree": 0, "disagree": 0, "too_close_to_tell": 1}, "mean_difference": -0.005, "mean_absolute_difference_as_percent_of_the_mean_size": 0.3, "mean_absolute_difference_in_changes_between_members_as_percent_of_their_mean_size": 25.0}, "rev-vdW-DF2 against r²SCAN+rVV10": {"on_each_member's_sign": {"agree": 2, "disagree": 0}, "on_each_pair's_order": {"agree": 0, "disagree": 0, "too_close_to_tell": 1}, "mean_difference": 0.115, "mean_absolute_difference_as_percent_of_the_mean_size": 6.5, "mean_absolute_difference_in_changes_between_members_as_percent_of_their_mean_size": 25.0}, "RPBE against r²SCAN+rVV10": {"on_each_member's_sign": {"agree": 2, "disagree": 0}, "on_each_pair's_order": {"agree": 1, "disagree": 0}, "mean_difference": 1.52, "mean_absolute_difference_as_percent_of_the_mean_size": 86.4, "mean_absolute_difference_in_changes_between_members_as_percent_of_their_mean_size": 0.0}}}, {"quantity": "the reaction energy, in eV", "methods_and_checks": [{"for": ["Si(OMe)₄"], "about": "Plane-wave PAW DFT on slabs in VASP 6.6.1, with no zero-point terms. A learned potential proposed the structures, r²SCAN+rVV10 converged them, and any other method is a single point on those. This sort of step missed our check against measurements. Against 4 measured apparent activation energies, of silanes with silica's OH and of water with Al–CH₃, with zero-point terms added, r²SCAN+rVV10 was off by 0.27 eV on average (31% of their mean size), and too low in 2. On the same structures the error was 0.26 eV (30%) in HSE06-D3(BJ), 0.28 eV (33%) in rev-vdW-DF2, 0.48 eV (56%) in RPBE. Of 5 differences over 0.3 eV between those cases, r²SCAN+rVV10 had the right sign in 3, and was off by 0.45 eV (55%) on average. One reference was measured in supercritical CO₂, and one is our slope through two measured rates. No barrier of a metal precursor, or on a nitride, was checked. As a rough test of energies, one molecule's ligand exchanges in r²SCAN+rVV10 released this share of a whole cycle's measured heat, which includes the film's condensation: 72% for Al₂O₃. These checks, and any counts of repeated searches, are from calculations in our DFT code, another code. On our DFT code's structures for 81 cases, VASP's barriers and energies differed from that code's by a mean 0.016 eV in r²SCAN+rVV10 (1.4% of their mean size), by 0.009 eV or less in HSE06-D3(BJ) and RPBE (under 1%), and by 0.031 eV in rev-vdW-DF2 (3%). In the 38 quickest of 64 cases that were repeated whole, r²SCAN+rVV10's values differed by a median 0.013 eV (1%). But three of those searches ended with another path or site, and had values up to fourfold, or 1.5 eV, apart. RPBE has no dispersion term, so can put a state that dispersion binds, as it does a large adsorbed molecule, far too high. The methods' agreement is therefore also counted without it. A value “on a cluster” is a hybrid's on the slab, corrected to the named method on a cluster that is cut from it, and so isn't independent of that hybrid's."}, {"for": ["SiMe(OMe)₃"], "about": "Plane-wave PAW DFT on slabs in VASP 6.6.1, with no zero-point terms. A learned potential proposed the structures, r²SCAN+rVV10 converged them, and any other method is a single point on those. This sort of step missed our check against measurements. Against 4 measured apparent activation energies, of silanes with silica's OH and of water with Al–CH₃, with zero-point terms added, r²SCAN+rVV10 was off by 0.27 eV on average (31% of their mean size), and too low in 2. On the same structures the error was 0.26 eV (30%) in HSE06-D3(BJ), 0.28 eV (33%) in rev-vdW-DF2, 0.48 eV (56%) in RPBE. Of 5 differences over 0.3 eV between those cases, r²SCAN+rVV10 had the right sign in 3, and was off by 0.45 eV (55%) on average. One reference was measured in supercritical CO₂, and one is our slope through two measured rates. No barrier of a metal precursor, or on a nitride, was checked. As a rough test of energies, one molecule's ligand exchanges in r²SCAN+rVV10 released this share of a whole cycle's measured heat, which includes the film's condensation: 72% for Al₂O₃. These checks, and any counts of repeated searches, are from calculations in our DFT code, another code. On our DFT code's structures for 81 cases, VASP's barriers and energies differed from that code's by a mean 0.016 eV in r²SCAN+rVV10 (1.4% of their mean size), by 0.009 eV or less in HSE06-D3(BJ) and RPBE (under 1%), and by 0.031 eV in rev-vdW-DF2 (3%). In the 38 quickest of 64 cases that were repeated whole, r²SCAN+rVV10's values differed by a median 0.013 eV (1%). But three of those searches ended with another path or site, and had values up to fourfold, or 1.5 eV, apart. RPBE has no dispersion term, so can put a state that dispersion binds, as it does a large adsorbed molecule, far too high. The methods' agreement is therefore also counted without it."}], "members": [{"member": "Si(OMe)₄", "note": "Its own record lists a doubt.", "r²SCAN+rVV10": -0.87, "HSE06-D3(BJ)": -0.98, "rev-vdW-DF2": -0.8, "RPBE": -0.22}, {"member": "SiMe(OMe)₃", "r²SCAN+rVV10": -0.83, "HSE06-D3(BJ)": -0.94, "rev-vdW-DF2": -0.78, "RPBE": -0.22}], "agreement": {"margin": 0.03, "all methods but RPBE": {"on_each_member's_sign": {"agree": 2, "disagree": 0}, "on_each_pair's_order": {"agree": 0, "disagree": 0, "too_close_to_tell": 1}}, "all methods": {"on_each_member's_sign": {"agree": 2, "disagree": 0}, "on_each_pair's_order": {"agree": 0, "disagree": 0, "too_close_to_tell": 1}}, "HSE06-D3(BJ) against r²SCAN+rVV10": {"on_each_member's_sign": {"agree": 2, "disagree": 0}, "on_each_pair's_order": {"agree": 1, "disagree": 0}, "mean_difference": -0.11, "mean_absolute_difference_as_percent_of_the_mean_size": 12.9, "mean_absolute_difference_in_changes_between_members_as_percent_of_their_mean_size": 0.0}, "rev-vdW-DF2 against r²SCAN+rVV10": {"on_each_member's_sign": {"agree": 2, "disagree": 0}, "on_each_pair's_order": {"agree": 0, "disagree": 0, "too_close_to_tell": 1}, "mean_difference": 0.06, "mean_absolute_difference_as_percent_of_the_mean_size": 7.1, "mean_absolute_difference_in_changes_between_members_as_percent_of_their_mean_size": 50.0}, "RPBE against r²SCAN+rVV10": {"on_each_member's_sign": {"agree": 2, "disagree": 0}, "on_each_pair's_order": {"agree": 0, "disagree": 0, "too_close_to_tell": 1}, "mean_difference": 0.63, "mean_absolute_difference_as_percent_of_the_mean_size": 74.1, "mean_absolute_difference_in_changes_between_members_as_percent_of_their_mean_size": 100.0}}}]}